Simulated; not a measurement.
{"material": "amorphous Ge₃₇Sb₅Se₅₈", "nominal_atomic_percent": {"Ge": 37.0, "Sb": 5.0, "Se": 58.0}, "how_its_cells_were_made": "A learned potential (a NEP) cooled 6 melts of about 100 atoms (starting temperature 1200 K) at 0.7 K/ps, under 0.3 GPa, and another, PET-MAD, annealed them. VASP, in r²SCAN+rVV10 without spin, then relaxed each glass's atoms and volume at 0 K. The melts were cooled under a load, which was chosen to bring six trial glasses near their measured densities. So fast a quench leaves more disorder than a real glass has, and the composition may really crystallise or unmix.", "cell": "Number 3 of 6. One cell's values scatter about the glass's.", "atoms_in_the_cell": {"Ge": 37, "Sb": 4, "Se": 58}, "structure": {"method": "A learned potential's quench, last relaxed in r²SCAN+rVV10 by our DFT code.", "cubic_cell_side_angstrom": 14.163, "positions_angstrom": {"Ge": [[5.78, 0.64, 3.95], [2.41, 8.0, 9.03], [13.33, 0.65, 13.35], [5.45, 0.52, 7.77], [1.62, 8.75, 11.4], [2.15, 0.94, 7.05], [13.58, 6.66, 9.55], [9.89, 0.57, 4.02], [12.23, 11.78, 6.06], [11.46, 7.41, 0.99], [10.19, 6.54, 9.22], [3.69, 13.88, 11.28], [4.81, 1.72, 13.93], [4.02, 5.08, 2.36], [3.23, 11.56, 10.72], [7.99, 9.0, 0.34], [8.6, 13.62, 0.93], [10.53, 14.15, 11.44], [9.45, 13.65, 8.72], [11.86, 4.53, 3.31], [7.07, 6.38, 7.39], [1.2, 10.76, 3.55], [2.3, 4.18, 13.06], [12.97, 13.04, 2.56], [10.01, 9.8, 8.34], [14.07, 4.05, 2.41], [4.2, 9.73, 3.95], [7.11, 11.72, 2.19], [2.23, 8.27, 6.43], [5.9, 11.96, 13.11], [0.93, 6.48, 0.71], [9.44, 4.56, 0.56], [5.93, 4.03, 5.68], [8.78, 12.77, 5.36], [3.1, 1.96, 10.43], [12.95, 1.47, 4.94], [12.95, 8.11, 7.61]], "Sb": [[6.08, 9.37, 9.73], [2.09, 11.96, 0.46], [6.33, 5.42, 14.04], [13.5, 1.35, 9.04]], "Se": [[3.1, 3.12, 1.07], [0.09, 1.78, 2.77], [6.73, 9.29, 2.34], [2.01, 12.92, 2.91], [4.58, 7.27, 9.89], [10.79, 3.04, 1.75], [10.73, 0.79, 13.61], [10.06, 8.44, 10.52], [8.09, 11.04, 13.21], [13.9, 4.5, 0.06], [12.85, 13.72, 11.03], [7.21, 7.56, 12.81], [13.53, 12.42, 0.13], [10.63, 7.55, 7.02], [3.94, 7.49, 4.94], [7.99, 3.55, 13.16], [0.98, 11.14, 11.09], [6.9, 1.81, 6.07], [12.65, 10.39, 8.24], [7.13, 8.75, 7.33], [2.23, 10.65, 5.72], [1.55, 5.77, 2.99], [6.51, 12.26, 4.5], [10.4, 12.75, 2.49], [0.59, 2.56, 6.39], [11.7, 3.62, 5.43], [3.8, 13.79, 6.04], [10.03, 10.71, 5.42], [0.03, 7.56, 5.67], [7.88, 5.74, 1.92], [5.04, 5.19, 7.58], [4.62, 3.22, 11.75], [0.99, 13.6, 8.44], [11.01, 6.73, 3.24], [13.67, 8.35, 0.86], [1.53, 5.73, 9.09], [4.3, 3.37, 4.13], [10.76, 6.01, 13.4], [11.93, 4.96, 9.6], [5.07, 12.64, 1.07], [9.39, 1.51, 10.01], [4.39, 10.25, 12.38], [13.04, 10.61, 3.36], [7.73, 5.55, 5.25], [13.51, 7.88, 11.54], [6.06, 13.81, 11.62], [7.62, 12.75, 7.54], [10.3, 9.45, 0.89], [3.6, 2.51, 8.19], [4.26, 10.96, 8.66], [2.43, 9.38, 2.06], [11.31, 13.88, 7.32], [2.64, 0.32, 13.38], [7.89, 1.25, 2.63], [2.85, 6.63, 13.58], [0.88, 2.62, 10.84], [9.58, 12.13, 10.55], [8.19, 5.29, 9.18]]}}, "density": {"method": "The volume that VASP's r²SCAN+rVV10 gave after the learned potential's quench.", "known_error": "It was about 4% under the measured density in 32 chalcogenide glasses and films.", "g_per_cm3": 4.53}, "thermal_conductivity": {"method": "Calculated by the harmonic theory of Allen and Feldman, in r²SCAN+rVV10 without spin, by our plane-wave PAW DFT code. That relaxed the cell's atoms again at its volume, to 0.003 eV/Å, and found its force constants by perturbation theory, at 300 eV and Γ. They were interpolated to 4×4×4 wavevectors, with the long-ranged forces of the Born charges. A mode's diffusivity sums its couplings to the others by the heat flux, and we gave that sum's delta function a Gaussian's standard deviation of 0.4 meV, which is four spacings of the lower half of the modes. The modes have Bose–Einstein statistics, and the structure is frozen at every temperature. Anharmonicity, the long free paths of sound waves, any electrons' heat and a film's interfaces are left out.", "known_error": "It usually reads low, and it failed its check on changes. For about 35 chalcogenide glasses and films at room temperature, it gave a median of about 0.75 of the measured value, and 0.6 to 1.15 for eight in ten. Most bulk selenides read about 0.7, as did Ge₂Sb₂Te₅, the best-measured film, while one laboratory's films and two Te-rich glasses mostly read high. It followed the changes among bulk Ge–Ga–Se glasses, but among like tellurides it did worse than assuming none. Other temperatures are unchecked, and many such glasses soften or crystallise below 600 K.", "at_300_k_w_per_m_k": 0.152, "along_x_y_and_z_at_300_k_w_per_m_k": [0.167, 0.131, 0.159], "by_temperature_w_per_m_k": {"100 K": 0.135, "150 K": 0.145, "200 K": 0.149, "250 K": 0.151, "300 K": 0.152, "400 K": 0.153, "500 K": 0.154, "600 K": 0.154}}, "dielectric_response": {"method": "Perturbation theory in r²SCAN+rVV10 by our DFT code, on one shifted k-point, with the ions' part from the harmonic modes at Γ. One soft mode can dominate that part in a cell.", "known_error": "These weren't checked against measurements, and defect levels in a quenched cell's gap can inflate them. In 99 chalcogenide cells the electronic constant was a median 6% above that of a method in VASP, and the static one 9%.", "electronic_dielectric_constant": 8.33, "static_dielectric_constant": 15.3, "mean_born_charges_e": {"Ge": 2.23, "Sb": 3.26, "Se": -1.65}}, "run_times": ["r²SCAN+rVV10 relaxation, perturbation theory with a field and Allen–Feldman sums in our DFT code (99 atoms): 897 s on 16 vCPUs (AMD EPYC)."]}